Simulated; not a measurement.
{"formula": "Bi2(SeO3)2(SeO4)", "space_group": "C2/c", "property": "Bader charges", "method": {"name": "r²SCAN, with Bader's analysis of the density", "program": "our DFT code", "known_error": "In our tests on over 100 crystals, our DFT code's and VASP's mean charges of an element differed by 0.01 e in the median, and by about 0.3 e at most, in perchlorates, where our DFT code's match a calculation with all the electrons."}, "notes": ["Sites are numbered by element in the order of the structure's list, and are given only where an element's atoms differ by 0.05 e or more.", "A Bader charge is not an oxidation state: in a salt it's usually smaller, and in an alloy it also counts how the atoms share the space.", "Our own script averages the atoms' charges, and gives any maximum of the density on a bond between two like atoms of a non-metal or metalloid to those atoms.", "The values leave out spin–orbit coupling.", "The remaining notes are on the crystal's structure and ground state.", "With spin–orbit coupling a gap in r²SCAN is usually too narrow, so it needn't be nearer the real one than the gap without."], "caution": "The crystal's structure or ground state is in some doubt; see the notes after the results.", "values": {"mean_charges_e": {"Bi": 2.11, "Se": 2.4, "O": -1.14}, "charges_of_unlike_sites_e": {"Se1": 2.95, "Se2": 2.12}, "mean_basin_volumes_Å3": {"Bi": 18.1, "Se": 13.0, "O": 15.0}}, "structure": {"cell": {"a": 16.002, "b": 7.569, "c": 8.092, "beta": 113.03}, "sites": [["Bi", "8f", 0.18, 0.1535, 0.1506], ["Se", "4e", 0, 0.8922, 0.25], ["Se", "8f", 0.1262, 0.4273, 0.4671], ["O", "8f", 0.0195, 0.227, 0.9318], ["O", "8f", 0.0927, 0.0133, 0.3052], ["O", "8f", 0.1297, 0.3748, 0.2653], ["O", "8f", 0.1913, 0.2715, 0.6112], ["O", "8f", 0.2052, 0.3993, 0.0183]], "relaxed_in": "r²SCAN", "starting_structure": "a measured one from the Crystallography Open Database"}, "ground_state": {"method": "r²SCAN", "program": "our DFT code", "energy_above_hull_meV_per_atom": 0, "magnetic_order": "none"}, "notes_on_the_results": {"notes": ["The remaining notes are on the crystal's structure and ground state.", "The ground state's band edges weren't searched for again with spin–orbit coupling, so its gap with that may be too wide.", "Without spin–orbit coupling, a wide gap in r²SCAN of an oxide of Bi is typically within about 10% of the measured edge of absorption."]}, "run_times": {"this_property": ["Our DFT code, r²SCAN single point with Bader charges (30 atoms, 96 k-points): 32 s on 16 vCPUs (Intel Xeon)."]}}